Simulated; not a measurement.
{"formula": "Ti8Cu3Zn", "space_group": "P4/mmm", "property": "orbital make-up of the electronic states", "method": {"name": "r²SCAN, with Löwdin's projections of the states", "program": "our DFT code", "known_error": "In our tests on 61 crystals, our DFT code and VASP agreed within 0.05 eV on a centre and 1 point on a share nine times in ten, but another choice of orbitals often changes a share by 10 to 60% of itself, and typically moves a centre by 0.1 eV, or by 0.3 for an early metal's d and 0.7 for a metal's p."}, "notes": ["Our DFT code projects the states on free atoms' orbitals, made orthogonal by Löwdin's method, and our own script averages over energy, so counts and shares are approximate.", "A shell's centre is the mean energy of the middle 80% of its filled states, over all its element's atoms, and its marks are the means around their 10% and 90% points. Its count includes its share of the bonds, so a formally empty shell has one too.", "In our tests against measurement (in arXiv:1505.05245 and arXiv:2007.11150), r²SCAN put the d states of Zn and Cd 1.6 to 3.2 eV too high.", "Energies are from the Fermi level, and states are counted down to −12 eV, or −17 for Ti 3d and Zn 3d. A shell may have gaps between its marks, so its centre is a mean and needn't be a level. Weight in a distant band can pull a mark far out, and the centre too.", "Densities of states are of both spins, and are converged to about 5%, except beside narrow peaks and in dips. Those at the Fermi level are averaged over about 0.1 eV, so beside a steep edge they take in its tail.", "The rest of the states lies in shells that aren't named, such as most elements' outer s, or in no orbital, as between the atoms. Most metals' empty p shells aren't projected on, so their neighbours' counts and shares take in part of that weight."], "values": {"filled_shells": {"Ti 3d": {"electrons_per_atom": 3.0, "centre_eV": -1.49, "lower_mark_eV": -3.7, "upper_mark_eV": -0.5}, "Cu 3d": {"electrons_per_atom": 9.7, "centre_eV": -3.58, "lower_mark_eV": -4.1, "upper_mark_eV": -2.6}, "Zn 3d": {"electrons_per_atom": 9.9, "centre_eV": -7.41, "lower_mark_eV": -7.7, "upper_mark_eV": -7.2}}, "states_at_the_fermi_level_per_eV_per_atom": 0.51, "mean_states_per_eV_per_atom_in_ranges_from_the_fermi_level": {"−1.5 to 0 eV": 1.05, "−0.3 to 0 eV": 0.48, "0 to 0.3 eV": 0.85, "0 to 1.5 eV": 1.38}, "shares_at_the_fermi_level_percent": {"Ti 3d": 71, "Cu 3d": 3, "the rest": 26}, "states_at_the_fermi_level_per_eV_per_atom_of_its_element": {"Ti 3d": 0.54, "Cu 3d": 0.068, "Zn 3d": 0.015}}, "structure": {"cell": {"a": 2.931, "c": 21.538}, "sites": [["Ti", "2g", 0, 0, 0.1673], ["Ti", "2g", 0, 0, 0.3268], ["Ti", "2h", 0.5, 0.5, 0.0796], ["Ti", "2h", 0.5, 0.5, 0.4154], ["Cu", "1a", 0, 0, 0], ["Cu", "2h", 0.5, 0.5, 0.2476], ["Zn", "1b", 0, 0, 0.5]], "relaxed_in": "r²SCAN", "starting_structure": "a guess, made by putting other elements into another crystal's structure, and relaxing or resizing it with learned potentials"}, "ground_state": {"method": "r²SCAN", "program": "our DFT code", "energy_above_hull_meV_per_atom": 1, "magnetic_order": "none"}, "notes_on_the_results": {"notes": ["Within 1.5 eV of the Fermi level the density of states, per eV and atom and averaged over about 0.1 eV, is highest (2.34) at +1.20 eV. Within 1.5 eV of the Fermi level it is lowest (0.45) at −0.10 eV."]}, "run_times": {"this_property": ["Our DFT code, r²SCAN single point with density of states (12 atoms, 432 k-points, 1,452-point k-mesh for the density of states): 25 s on 16 vCPUs (AMD EPYC)."]}}